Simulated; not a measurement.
{"formula": "La3CrS6", "space_group": "Pnnm", "property": "Bader charges", "method": {"name": "r²SCAN, with Bader's analysis of the density", "program": "our DFT code", "known_error": "In our tests on over 100 crystals, our DFT code's and VASP's mean charges of an element differed by 0.01 e in the median, and by about 0.3 e at most, in perchlorates, where our DFT code's match a calculation with all the electrons."}, "notes": ["Sites are numbered by element in the order of the structure's list, and are given only where an element's atoms differ by 0.05 e or more.", "A Bader charge is not an oxidation state: in a salt it's usually smaller, and in an alloy it also counts how the atoms share the space.", "Our own script averages the atoms' charges, and gives any maximum of the density on a bond between two like atoms of a non-metal or metalloid to those atoms.", "The remaining notes are on the crystal's structure and ground state.", "r²SCAN can choose the wrong magnetic order, or give one to a crystal that really has none."], "caution": "The crystal's structure or ground state is in some doubt; see the notes after the results.", "values": {"mean_charges_e": {"La": 1.91, "Cr": 1.42, "S": -1.19}, "charges_of_unlike_sites_e": {"La1": 1.94, "La2": 1.88, "La3": 1.9, "S1": -1.26, "S2": -1.18, "S3": -1.21, "S4": -1.26, "S5": -1.12, "S6": -1.11}, "mean_basin_volumes_Å3": {"La": 20.2, "Cr": 10.5, "S": 25.9}}, "structure": {"cell": {"a": 13.889, "b": 16.445, "c": 3.97}, "sites": [["La", "4g", 0.2395, 0.0967, 0], ["La", "4g", 0.3223, 0.8526, 0], ["La", "4g", 0.4468, 0.2848, 0], ["Cr", "2a", 0, 0, 0], ["Cr", "2c", 0, 0.5, 0], ["S", "4g", 0.0989, 0.2449, 0], ["S", "4g", 0.1245, 0.902, 0], ["S", "4g", 0.1738, 0.4813, 0], ["S", "4g", 0.189, 0.7109, 0], ["S", "4g", 0.4221, 0.5704, 0], ["S", "4g", 0.4763, 0.0946, 0]], "relaxed_in": "r²SCAN", "starting_structure": "a calculated one from the Materials Project"}, "ground_state": {"method": "r²SCAN", "program": "our DFT code", "energy_above_hull_meV_per_atom": 23, "magnetic_order": "ferromagnetic", "kind_of_order_is_decided_in_this_method": false}, "notes_on_the_results": {"notes": ["The remaining notes are on the crystal's structure and ground state.", "The magnetic order is undecided, since the lowest states are too close to rank with confidence.", "The gap depends on the order: in r²SCAN and on the same k-points, another state, with opposed spins and no net moment, has a gap that is 0.09 eV wider.", "Without a U, the gap in r²SCAN of a compound with moments on an open d shell can be several times too narrow."]}, "run_times": {"this_property": ["Our DFT code, r²SCAN single point with Bader charges (40 atoms, 60 k-points, spin-polarised): 2.2 min on 16 vCPUs (AMD EPYC)."]}}